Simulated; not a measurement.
{"formula": "Y2Si2O7", "space_group": "P-1", "property": "Seebeck coefficient against doping and temperature", "of": {"carriers": "electrons"}, "method": {"name": "Boltzmann equation at a constant relaxation time, on HSE06's bands with spin–orbit coupling, as our own script fitted them to its levels and r²SCAN's", "program": "The DFT code and BoltzTraP2 26.3.1", "known_error": "In our only tests with gaps over 1 eV in r²SCAN, on three oxides and TiCoSb, whose gaps reach 2.2 eV, it fell short of all 14 measured coefficients, typically by a third. Our checks add no k-points between the lines that a note describes, so a value can occasionally be off by several times what they show, above all where many bands cross near an edge, as in a supercell."}, "notes": ["Each mass is that of one parabolic band with as many electrons and the same conductivity or Seebeck coefficient.", "The values without an axis are for grains of all orientations side by side. In so low a symmetry the axes are the conductivity's principal ones, which are found anew at each doping and temperature.", "While one sign of carrier conducts, the coefficient depends on how the relaxation time changes with energy, and not on its length. The second set of values has scattering in proportion to the density of states, which in doped crystals missed measurements by more, nearly always falling short, and sometimes had the wrong sign.", "The highest power factor is sought among the dopings of 10¹⁷ to 10²¹ per cm³ that give the coefficient the carriers' own sign, and leave the Fermi level within 0.5 eV of the gap.", "Doping only moves the Fermi level in the static crystal's bands, which is crude at 10²¹ per cm³. Phonon drag and polarons are left out, and whether the crystal can be so doped or so heated isn't calculated.", "The remaining notes are on the crystal's structure and ground state.", "A real form can lie above another if it is made at high pressure or temperature. DFT can also misrank two forms, as r²SCAN puts rutile above anatase, and hcp Co above bcc.", "The gap in r²SCAN is typically 20 to 30% too narrow, by our tests."], "caution": "The crystal's structure or ground state is in some doubt; see the notes after the results.", "values": {"net_doping_per_cm3": [1e+18, 1e+19, 1e+20, 1e+21], "seebeck_coefficient_microvolt_per_K": {"300 K": [-421, -230, -79, -5], "600 K": [-512, -316, -137, -26], "900 K": [-574, -377, -190, -56]}, "seebeck_coefficient_with_scattering_by_density_of_states_microvolt_per_K": {"300 K": [-372, -183, -44, 98], "600 K": [-458, -262, -86, 70], "900 K": [-516, -318, -130, 35]}, "seebeck_coefficient_by_axis_microvolt_per_K": {"best conducting": {"300 K": [-422, -230, -80, 2], "600 K": [-516, -320, -143, -24], "900 K": [-578, -381, -195, -55]}, "second": {"300 K": [-422, -230, -79, -20], "600 K": [-511, -315, -134, -36], "900 K": [-572, -375, -189, -61]}, "third": {"300 K": [-420, -228, -76, 3], "600 K": [-510, -314, -134, -17], "900 K": [-571, -374, -186, -52]}}, "conductivity_over_relaxation_time_1e18_per_ohm_m_s": {"300 K": [0.047, 0.46, 4.2, 13], "600 K": [0.041, 0.41, 3.6, 12], "900 K": [0.03, 0.29, 2.6, 11]}, "conductivity_over_relaxation_time_by_axis_1e18_per_ohm_m_s": {"best conducting": {"300 K": [0.05, 0.5, 4.5, 17], "600 K": [0.045, 0.44, 4.0, 15], "900 K": [0.033, 0.33, 2.9, 13]}, "second": {"300 K": [0.046, 0.46, 4.2, 13], "600 K": [0.041, 0.4, 3.6, 12], "900 K": [0.029, 0.29, 2.5, 10]}, "third": {"300 K": [0.044, 0.43, 3.8, 9.5], "600 K": [0.038, 0.37, 3.3, 9.7], "900 K": [0.027, 0.27, 2.3, 8.7]}}, "fermi_level_above_the_conduction_band_bottom_eV": {"300 K": [-0.06, 0.0, 0.12, 0.37], "600 K": [-0.18, -0.06, 0.1, 0.33], "900 K": [-0.34, -0.16, 0.04, 0.29]}, "conductivity_mass_in_electron_masses": {"300 K": [0.6, 0.61, 0.67, 2.1], "600 K": [0.69, 0.69, 0.78, 2.3], "900 K": [0.94, 0.96, 1.1, 2.7]}, "seebeck_mass_in_electron_masses": {"300 K": [0.57, 0.57, 0.59, null], "600 K": [0.58, 0.58, 0.58, 0.44], "900 K": [0.62, 0.62, 0.63, 0.63]}, "highest_power_factor_over_relaxation_time_1e10_W_per_m_K2_s": {"300 K": 3.0, "600 K": 6.9, "900 K": 9.4}, "doping_at_that_power_factor_per_cm3": {"300 K": 4e+19, "600 K": 7e+19, "900 K": 1e+20}, "seebeck_coefficient_at_that_power_factor_microvolt_per_K": {"300 K": -137, "600 K": -159, "900 K": -174}, "gap_of_these_bands_eV": 6.54}, "structure": {"cell": {"a": 6.608, "b": 6.637, "c": 12.031, "alpha": 94.32, "beta": 91.03, "gamma": 91.83}, "sites": [["Y", "2i", 0.0496, 0.328, 0.1155], ["Y", "2i", 0.1168, 0.0909, 0.3584], ["Y", "2i", 0.3278, 0.8264, 0.1086], ["Y", "2i", 0.3693, 0.219, 0.6332], ["Si", "2i", 0.1442, 0.6262, 0.3808], ["Si", "2i", 0.1549, 0.1486, 0.8844], ["Si", "2i", 0.3775, 0.7251, 0.5947], ["Si", "2i", 0.4882, 0.6659, 0.8247], ["O", "2i", -0.0001, 0.6671, 0.0816], ["O", "2i", 0.0026, 0.9858, 0.8145], ["O", "2i", 0.0372, 0.2283, 0.5753], ["O", "2i", 0.0738, 0.4176, 0.3122], ["O", "2i", 0.2274, 0.9041, 0.6233], ["O", "2i", 0.2318, 0.0841, 0.0041], ["O", "2i", 0.288, 0.7811, 0.3136], ["O", "2i", 0.2863, 0.5741, 0.4897], ["O", "2i", 0.3003, 0.7058, 0.9057], ["O", "2i", 0.3478, 0.212, 0.8141], ["O", "2i", 0.3548, 0.488, 0.1261], ["O", "2i", 0.3823, 0.1373, 0.2114], ["O", "2i", 0.402, 0.569, 0.6947], ["O", "2i", 0.4142, 0.1732, 0.447]], "relaxed_in": "r²SCAN", "starting_structure": "a measured one from the Crystallography Open Database"}, "ground_state": {"method": "r²SCAN", "program": "dft", "energy_above_hull_meV_per_atom": 7, "magnetic_order": "none"}, "notes_on_the_results": {"notes": ["The bands are r²SCAN's, corrected by a fit to HSE06's own levels at 36 k-points. Near the edges the fit misses a point that is left out of it by about 2 meV, on average.", "The bands have a gap of 6.54 eV, against a gap of 5.47 eV in r²SCAN with spin–orbit coupling.", "Within 0.3 eV of their bottom, the conduction bands have minima at Γ (one valley).", "The sums count the calculated bands' states within 1.2 eV of the band edges, with BoltzTraP2's limit on the Fermi function's argument (fd._FD_XMAX) set to 60. For the second set, our script finds the mean squared velocity at each energy in bins of 0.005 meV, on up to eight randomly shifted k-meshes.", "BoltzTraP2 interpolated the bands from 398 k-points that symmetry leaves distinct, and misses further points near the edges by about 1 meV. The crystal's lattice planes lie up to 12.0 Å apart, so each k-point near a band edge was put on a line of 12 across the zone, at right angles to those planes. As a check, the sums were repeated with lines of half as many, and with a Fourier series that is smoother from one line to the next, each time with other random shifts. That changes the given tables of Seebeck coefficients and conductivities by 4% or less, with a coefficient's size taken as at least 86 μV/K and at most 500. Any that it changes by over 5%, or doesn't give, is null, as is an axis's coefficient wherever its conductivity is. So is any mass or power factor that rests on one, or itself changes by over 10%, or whose best doping isn't settled. A Seebeck mass is also null where the coefficient is under 10 μV/K in size.", "The remaining notes are on the crystal's structure and ground state.", "The crystal lies 7 meV per atom above another structure of this formula, a measured one (COD 2013549) in space group C2/m."]}, "run_times": {"this_property": ["r²SCAN+SOC single point with band energies, 6 runs (44 atoms, 18 k-points): from 31 s (bands at 6 k-points) to 85 s (bands at 46 k-points) on 16 vCPUs (AMD EPYC), summing to 5.5 min.", "Gaussian-process model of a hybrid's correction to the bands, 3 runs: 1 to 2 s each on 4 vCPUs (AMD EPYC), summing to 5 s.", "HSE06+SOC single point with band energies, 5 runs (44 atoms, 8 k-points, bands at 6 k-points, light settings): 2.2 to 2.6 min each on 32 vCPUs (AMD EPYC), summing to 12 min.", "r²SCAN+SOC single point with band energies, 6 runs (44 atoms, 18 k-points): from 3.1 min to 6.7 min (both of those: bands at 50 k-points) on 16 vCPUs (Intel Xeon), summing to 26 min.", "BoltzTraP2, band interpolation and Boltzmann transport, 3 runs (44 atoms, 25 bands): from 17 s (221 irreducible k-points) to 23 s (398 irreducible k-points) on 4 vCPUs (AMD EPYC), summing to 59 s.", "BoltzTraP2, band interpolation and search for valleys (44 atoms, 25 bands, 106 irreducible k-points): 2 s on 4 vCPUs (AMD EPYC).", "Together these used 15 vCPU-hours."]}}